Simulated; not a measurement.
{"formula": "LaMgMnGe2", "space_group": "I-4m2", "property": "relaxed structure and formation energy", "method": {"name": "r²SCAN", "program": "dft", "known_error": "On magnetic metals in our tests, it missed measured formation enthalpies by 0.08 eV per atom and volumes by 2% on average. Its competing phases and elements may have used any of our builds. Put on one zero, their energies agreed within 0.13 meV per atom in nine of ten, but about one magnetic run in fifty ended in another state."}, "notes": ["A learned potential took the relaxation's first steps, and DFT finished it. No distortion of lower symmetry was looked for, except any that an order of spins or orbitals brings, so the crystal may be unstable against one.", "The hull is built from a list of measured and predicted phases of these elements, in the same method. Most of those were relaxed by a learned potential and then loosely by DFT, which in a few left the potential's cell as it was.", "In our tests the cohesive energies of 22 transition metals missed by 0.4 eV per atom on average, and a compound carries its elements' errors in proportion.", "The states at the Fermi level are averaged over about 0.1 eV.", "Our list of phases has no other structure of this formula, so none was compared.", "r²SCAN can give a metal moments that are too large, or that the real one lacks, and can choose the wrong order."], "values": {"formation_energy_eV_per_atom": -0.63, "energy_above_hull_meV_per_atom": 18, "cohesive_energy_eV_per_atom": 3.96, "band_gap_eV": 0.0, "states_at_fermi_level_per_eV_per_atom": 0.29, "unenhanced_sommerfeld_coefficient_mJ_per_K2_per_mol_of_atoms": 0.68, "density_g_per_cm3": 5.77, "volume_Å3_per_atom": 20.92, "magnetic_order": "ferromagnetic", "kind_of_order_is_decided_in_this_method": true, "net_moment_μB_per_formula_unit": 3.61, "dimensions_of_bonding": 3, "is_polar": false, "nearest_neighbours_Å": {"Ge–Ge": 2.59, "Mg–Ge": 2.64, "Mn–Ge": 2.64, "La–Ge": 3.3}, "neighbours": {"La": "8 Ge at 3.30 Å, 4 Mg at 3.55 Å and 4 Mn at 3.55 Å", "Mg": "4 Ge at 2.64 Å, 4 Mn at 3.04 Å and 4 La at 3.55 Å", "Mn": "4 Ge at 2.64 Å, 4 Mg at 3.04 Å and 4 La at 3.55 Å", "Ge": "1 Ge at 2.59 Å, 2 Mg at 2.64 Å, 2 Mn at 2.64 Å and 4 La at 3.30 Å"}, "lowest_mixture_of_other_formulas": [{"formula": "LaMn2Ge2", "space_group": "I4/mmm", "share_of_atoms": 0.5, "formation_energy_eV_per_atom": -0.653, "structure_is_from": "the Materials Project"}, {"formula": "La4Mg5Ge6", "space_group": "Cmc2_1", "share_of_atoms": 0.316, "formation_energy_eV_per_atom": -0.749}, {"formula": "Mg2Ge", "space_group": "Fm-3m", "share_of_atoms": 0.142, "formation_energy_eV_per_atom": -0.351, "structure_is_from": "the Materials Project"}, {"formula": "La3Ge5", "space_group": "Fdd2", "share_of_atoms": 0.042, "formation_energy_eV_per_atom": -0.855, "structure_is_from": "the Materials Project"}], "energy_above_that_mixture_meV_per_atom": 18}, "structure": {"cell": {"a": 4.298, "c": 11.326}, "sites": [["La", "2a", 0, 0, 0], ["Mg", "2c", 0, 0.5, 0.25], ["Mn", "2d", 0, 0.5, 0.75], ["Ge", "4e", 0, 0, 0.3857]], "relaxed_in": "r²SCAN", "before_relaxation": {"source": "a calculated one from the Open Quantum Materials Database", "space_group": "I-4m2", "cell": {"a": 4.266, "c": 11.308}, "sites": [["La", "2a", 0, 0, 0], ["Mg", "2c", 0, 0.5, 0.25], ["Mn", "2d", 0, 0.5, 0.75], ["Ge", "4e", 0, 0, 0.3851]]}}, "notes_on_the_results": {"notes": ["The formation energy is relative to double hcp La, hcp Mg, antiferromagnetic δ-Mn (lower in r²SCAN than its usual form) and diamond Ge.", "Its electrons could fill whole bands, but these overlap the next by at least 1.46 eV."]}, "run_times": {"relaxation_and_ground_state": ["The learned potential PET-OMat, first guess at the structure, which DFT may not use (5 atoms): 8 s on 4 vCPUs (AMD EPYC).", "r²SCAN single point, 7 runs (spin-polarised): from 11 s (5 atoms, 100 k-points) to 36 s (10 atoms, 384 k-points) on 4 vCPUs (AMD EPYC), summing to 2.5 min.", "r²SCAN single point, 4 runs (spin-polarised): from 11 s (10 atoms, 256 k-points, light settings) to 47 s (20 atoms, 256 k-points) on 16 vCPUs (AMD EPYC), summing to 90 s.", "r²SCAN relaxation (5 atoms, 400 k-points, spin-polarised, 6 steps): 29 s on 4 vCPUs (AMD EPYC).", "r²SCAN relaxation, 3 runs (spin-polarised): from 14 s (5 atoms, 1,024 k-points, 3 steps) to 29 s (20 atoms, 98 k-points, 5 steps) on 16 vCPUs, summing to 61 s.", "r²SCAN single point with band energies (5 atoms, 1,024 k-points, bands at 184 k-points, spin-polarised): 18 s on 16 vCPUs (AMD EPYC).", "Together these used 58 vCPU-minutes."]}}